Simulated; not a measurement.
{"formula": "SrAu2F8", "space_group": "I-4", "property": "lattice thermal conductivity", "of": {"temperature_K": 600}, "method": {"name": "the phonons' Boltzmann equation with three-phonon, four-phonon and isotope scattering, and wave-like tunnelling between branches, on forces from r²SCAN", "program": "The DFT code, phono3py 4.13 and FourPhonon 1.3, with our own scripts for the force constants", "known_error": "In our tests near 300 K, some in PBEsol, crystals that were too anharmonic for this method or had imaginary modes came out at 0.3 to 4 times the measured value."}, "notes": ["The crystal is taken as perfectly ordered, and any mixing of its elements on one kind of site, as in a solid solution, would usually lower the conductivity, and greatly if their masses differ widely.", "An element's sites are numbered in the order in which the structure lists them.", "Wavevectors q are in the reciprocal axes of the conventional cell.", "The values leave out spin–orbit coupling.", "The remaining notes are on the crystal's structure and ground state.", "In our tests on compounds of Rh, Ir, Pd, Pt or Au with oxygen or a halogen, the gap in r²SCAN was typically 30 to 50% narrower than HSE06's, which may itself be too wide.", "With spin–orbit coupling a gap in r²SCAN is usually too narrow, so it needn't be nearer the real one than the gap without."], "caution": "Some of these results are doubtful; see the notes after them.", "values": {"conductivity_W_per_m_K": null}, "structure": {"cell": {"a": 9.549, "c": 7.326}, "sites": [["Sr", "2a", 0, 0, 0], ["Sr", "2c", 0, 0.5, 0.25], ["Au", "8g", 0.1651, 0.225, 0.6226], ["F", "8g", 0.0142, 0.8347, 0.7173], ["F", "8g", 0.0509, 0.7604, 0.2828], ["F", "8g", 0.1005, 0.5904, 0.9618], ["F", "8g", 0.1532, 0.2247, 0.0252]], "relaxed_in": "r²SCAN", "starting_structure": "a calculated one from the Open Quantum Materials Database"}, "ground_state": {"method": "r²SCAN", "program": "dft", "energy_above_hull_meV_per_atom": 0, "magnetic_order": "none"}, "notes_on_the_results": {"notes": ["The conductivity isn't settled, since at 600 K the calculated widths of its phonons are on average 20.9% of their frequencies, counting none as over 100%, and we trust this perturbation theory only up to 8%. Without four-phonon scattering, whose calculated rates are unsure once they are so high, the mean width would be 10.4%. The fitted force constants give no imaginary phonon.", "The solution itself came to 0.56 W/(m K), as a mean over directions. That and the figures below may be far off, and count as no values. In our tests, crystals that were too anharmonic mostly came out at 0.4 to 0.9 times their measured conductivities, but CuI at 4 times. The force constants were fitted to the forces in 70 randomly displaced supercells, with Born charges found by perturbation theory with r²SCAN.", "By direction, the solution came to 0.64 W/(m K) in the plane of a and b, and 0.40 along c.", "The heat capacity is 2.60 MJ/(m³ K). In displacements as large as classical thermal motion's, the cubic forces are 26% of the harmonic ones. The strongest bonds set that figure, which says little of a loosely held atom. Over all the modes, most of which carry little heat, the phonons' widths are on average 20.9% of their frequencies, and would be 10.4% without four-phonon scattering. Four-phonon collisions make 55% of the scattering of those that carry the heat.", "Half of the heat is carried by phonons below 26 cm⁻¹, and nine tenths below 164, in a spectrum that reaches 649 and whose widest gap runs from 289 to 550. Half is carried by free paths of over 0.67 nm, in modes that hold 1.1% of the heat capacity. Half is carried by phonons that are faster than 1.1 km/s, and half by those that live longer than 0.55 ps. These medians follow whichever modes still carry the heat, so more scattering can raise them.", "By frequency, in steps of 50 cm⁻¹ from zero, the shares of the heat are 68, 14, 7, 3, 4 and 2%, with 4% above 300. By branch, counted from the lowest at each wavevector, the first 6 carry 19, 23, 19, 4, 3 and 2%, and the other 60 together 30%.", "These are the 8 modes with the largest shares of the heat on this mesh of 250 wavevectors, each with its number of equivalent wavevectors, its frequency, speed and lifetime, and their joint share: branch 3 at q = (1/5, 0, 0), ×4, 18 cm⁻¹, 2.7 km/s, 1.4 ps, 4.8%; branch 2 at q = (1/5, 0, 1/5), ×8, 16 cm⁻¹, 1.5 km/s, 1.9 ps, 4.0%; branch 3 at q = (1/5, 0, 1/5), ×8, 26 cm⁻¹, 2.0 km/s, 0.92 ps, 3.6%; branch 2 at q = (1/5, 0, 0), ×4, 9 cm⁻¹, 1.4 km/s, 3.7 ps, 3.5%; branch 3 at q = (0, 0, 1/5), ×2, 21 cm⁻¹, 2.2 km/s, 2.1 ps, 3.4%; branch 1 at q = (1/5, 1/5, 0), ×4, 10 cm⁻¹, 2.3 km/s, 1.5 ps, 3.3%; branch 1 at q = (1/5, 0, 1/5), ×8, 12 cm⁻¹, 1.1 km/s, 2.2 ps, 2.9%; branch 2 at q = (1/5, 1/5, 1/5), ×8, 18 cm⁻¹, 1.3 km/s, 1.9 ps, 2.9%. The modes nearest Γ also stand for the longer waves that the mesh misses, so their shares, and those of the lowest frequencies, depend on the mesh. The four-phonon rates are sampled at random, so the lifetime and share of a mode that is scattered mostly that way can be far off.", "It would be 20% higher without four-phonon scattering, the same with one isotope of each element, and the same by relaxation times, which treat every collision as resisting the flow. Tunnelling between modes gives 88% of it, or 0.49 W/(m K), which is left out of the shares of the heat above. In grains of 100 nm, whose walls scatter every phonon, it is 0.56 W/(m K), or 100% as much. That includes 0.49 W/(m K) of tunnelling, which was calculated again with the walls' scattering added to the modes' widths. Of the heat in those grains, tunnelling aside, half is carried below 26 cm⁻¹ and nine tenths below 166, and the lowest three branches carry 60%. With tunnelling, the conductivity within such a grain is 0.64 W/(m K) along a, 0.64 along b and 0.40 along c. Tunnelling isn't calculated again for the mean values without four-phonon scattering and with one isotope of each element, but is held at 0.49 W/(m K).", "By the fitted force constants, the lowest optical mode at Γ is 38 cm⁻¹, with 56% of its kinetic energy on F (24% on F3 and 13% on F1), 28% on Au and 16% on Sr (16% on Sr1); and the lowest mode of the waves that double the cell, at q = (1/2, 1/2, 0), is 23 cm⁻¹, with 54% of its kinetic energy on Au, 29% on F and 17% on Sr. Under 40 cm⁻¹ the fit can be off by tens of cm⁻¹, and can hide a weak instability. A mode can be low because its atoms are heavy, so these shares needn't show which atom is held most loosely.", "At 600 K its phonons are strongly damped. Heat then also shifts their frequencies, which is left out, and can change the value by a third or more.", "A separate calculation of its harmonic spectrum, by frozen waves, found no imaginary mode at its own wavevectors.", "The remaining notes are on the crystal's structure and ground state.", "Learned potentials relaxed some other structures of this formula and put them higher, and DFT didn't calculate them, so one may still be lower."]}, "run_times": {"this_property": ["Drawing of randomly displaced supercells: 3 s on 4 vCPUs (Intel Xeon).", "r²SCAN single point, 16 runs: from 21 s (110 atoms, 1 k-point) to 38 s (88 atoms, 2 k-points) on 4 vCPUs (Intel Xeon), summing to 7.6 min.", "r²SCAN single point, 58 runs: from 4 s (66 atoms, 4 k-points) to 79 s (110 atoms, 2×2×2 k-mesh) on 16 vCPUs, summing to 20 min.", "r²SCAN DFPT permittivity and Born charges with their ground state (22 atoms, 32 k-points, further k-points of its own for the field's response): 35 s on 16 vCPUs (Intel Xeon).", "phono3py and FourPhonon, phonon Boltzmann transport with three-phonon scattering and randomly sampled four-phonon processes, after a fit of force constants to given forces (22 atoms, 250 three-phonon q-points): 4.7 min on 16 vCPUs (AMD EPYC).", "Together these used 7.2 vCPU-hours."]}}